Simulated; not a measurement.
{"formula": "C4H6ClN3Zn", "space_group": "P2_1/c", "property": "spin–orbit splittings at the band edges", "method": {"name": "r²SCAN with spin–orbit coupling", "program": "dft", "known_error": "In our tests on 11 semiconductors with no atom heavier than tellurium, r²SCAN's split-off energies were typically 5% under the measured ones (in Carrier and Wei, arXiv:cond-mat/0403409), while its gaps are usually too narrow, and its spin splittings have had only one test against measurement (Sakano et al., arXiv:1205.3005)."}, "notes": ["The bands, and so the gap, were made self-consistent with spin–orbit coupling, with no atom moved.", "The crystal has an inversion, which with time reversal keeps every level twofold, so no band's spins are split.", "Coordinates of k are in the reciprocal axes of the conventional cell.", "The remaining notes are on the crystal's structure and ground state.", "The gap in r²SCAN+rVV10 is typically 20 to 30% too narrow, by our tests."], "values": {"r²SCAN_gap_without_the_coupling_eV": 5.1, "r²SCAN_gap_with_the_coupling_eV": 5.09, "valence_top_at": "zone-boundary point k = (0.5, 0, 0)", "conduction_bottom_at": "zone-boundary point k = (0.5, 0, 0)", "valence_spin_splitting_meV": 0, "valence_spin_splitting_coefficient_α_eV_Å": 0, "conduction_spin_splitting_meV": 0, "conduction_spin_splitting_coefficient_α_eV_Å": 0}, "structure": {"cell": {"a": 7.356, "b": 9.218, "c": 9.758, "beta": 99.49}, "sites": [["Zn", "4e", 0.1945, 0.0575, 0.139], ["C", "4e", 0.0156, 0.6964, 0.7566], ["C", "4e", 0.1547, 0.6951, 0.8849], ["C", "4e", 0.2158, 0.2507, 0.8985], ["C", "4e", 0.3801, 0.1786, 0.4774], ["N", "4e", 0.0182, 0.6062, 0.6513], ["N", "4e", 0.1289, 0.2112, 0.2703], ["N", "4e", 0.1298, 0.1411, 0.9479], ["H", "4e", 0.2058, 0.6954, 0.4114], ["H", "4e", 0.097, 0.6526, 0.9731], ["H", "4e", 0.2714, 0.6284, 0.8686], ["H", "4e", 0.3432, 0.0788, 0.5266], ["H", "4e", 0.4457, 0.2511, 0.5589], ["H", "4e", 0.477, 0.1516, 0.4081], ["Cl", "4e", 0.4845, 0.5144, 0.6896]], "relaxed_in": "r²SCAN+rVV10", "starting_structure": "a measured one from the Crystallography Open Database"}, "ground_state": {"method": "r²SCAN+rVV10", "program": "dft", "energy_above_hull_meV_per_atom": 124, "magnetic_order": "none"}, "notes_on_the_results": {"notes": ["Without the coupling, neither edge is a threefold level that lies clear of the other bands, so no split-off energy is given."]}, "run_times": {"this_property": ["r²SCAN single point, 2 runs (60 atoms): 8 s (16 k-points) and 27 s (60 k-points) on 16 vCPUs.", "r²SCAN single point with band energies, 2 runs (60 atoms, 16 k-points): 14 s (bands at 17 k-points) and 37 s (bands at 69 k-points) on 16 vCPUs (AMD EPYC).", "r²SCAN+SOC single point with band energies (60 atoms, 16 k-points, with a search for the band edges over many further k-points): 43 s on 16 vCPUs (AMD EPYC).", "Together these used 34 vCPU-minutes."]}}